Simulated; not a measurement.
{"series": "Mo adatoms on Rh(111), under strain", "what_changes": "the biaxial strain", "about": "These values are gathered from the members' own records, and the series may have further members that aren't given here. A pair of members is compared in the methods that have both. The methods disagree on it if two put it in opposite orders, each by more than any stated margin, and it's otherwise too close to tell if one is within that margin. Signs are counted likewise. A percentage is null where the mean size is within the margin. Agreement between methods doesn't show that they're right.", "quantities": [{"quantity": "barrier for hopping, in the easiest direction, in eV", "methods_and_checks": [{"for": ["3% of biaxial compression", "1.5% of biaxial compression", "1.5% of biaxial tension", "3% of biaxial tension"], "about": "Plane-wave PAW in the DFT code. Sites and paths were searched on a learned potential that was corrected to each member's first method, and were converged in every semilocal one, while any hybrid's values are single points. A barrier for hopping is the highest saddle on the lowest route that was found from the adatom's lowest site to a copy of it, less that site's energy. On flat faces, mostly of metals, r²SCAN+rVV10's barriers have a median error of 26% against 87 measurements, which misses our mark of 20%. No strained, capped, alloyed or partly covered metal was among them."}, {"for": ["no strain"], "about": "Plane-wave PAW in the DFT code. Sites and paths were searched on a learned potential that was corrected to each member's first method, and were converged in every semilocal one, while any hybrid's values are single points. A barrier for hopping is the highest saddle on the lowest route that was found from the adatom's lowest site to a copy of it, less that site's energy. On flat faces, mostly of metals, r²SCAN+rVV10's barriers have a median error of 26% against 87 measurements, which misses our mark of 20%."}], "members": [{"member": "3% of biaxial compression", "note": "Its own record lists a doubt.", "PBEsol": 0.359, "r²SCAN+rVV10": 0.352, "RPBE": 0.351}, {"member": "1.5% of biaxial compression", "note": "Its own record lists a doubt.", "PBEsol": 0.415, "r²SCAN+rVV10": 0.405, "RPBE": 0.394}, {"member": "no strain", "note": "Its own record lists a doubt.", "PBEsol": 0.448, "r²SCAN+rVV10": 0.437, "RPBE": 0.419}, {"member": "1.5% of biaxial tension", "note": "Its own record lists a doubt.", "PBEsol": 0.468, "r²SCAN+rVV10": 0.454, "RPBE": 0.433}, {"member": "3% of biaxial tension", "note": "Its own record lists a doubt.", "PBEsol": 0.489, "r²SCAN+rVV10": 0.473, "RPBE": 0.451}], "agreement": {"margin": 0.02, "all methods": {"on_each_member's_sign": {"agree": 5, "disagree": 0}, "on_each_pair's_order": {"agree": 8, "disagree": 0, "too_close_to_tell": 2}}, "r²SCAN+rVV10 against PBEsol": {"on_each_member's_sign": {"agree": 5, "disagree": 0}, "on_each_pair's_order": {"agree": 8, "disagree": 0, "too_close_to_tell": 2}, "mean_difference": -0.0116, "mean_absolute_difference_as_percent_of_the_mean_size": 2.7, "mean_absolute_difference_in_changes_between_members_as_percent_of_their_mean_size": 7.0}, "RPBE against PBEsol": {"on_each_member's_sign": {"agree": 5, "disagree": 0}, "on_each_pair's_order": {"agree": 8, "disagree": 0, "too_close_to_tell": 2}, "mean_difference": -0.0262, "mean_absolute_difference_as_percent_of_the_mean_size": 6.0, "mean_absolute_difference_in_changes_between_members_as_percent_of_their_mean_size": 23.6}}}, {"quantity": "adsorption energy, in eV", "methods_and_checks": ["Plane-wave PAW in the DFT code. Sites and paths were searched on a learned potential that was corrected to each member's first method, and were converged in every semilocal one, while any hybrid's values are single points. An adsorption energy is from the clean slab and the free atom, and is negative where the atom binds. Against 26 measured adsorption energies of metal atoms, nearly all on metals, r²SCAN+rVV10's median error is 26% (0.53 eV; always guessing the measured median gives 15%), and it binds too strongly in 21. That misses our mark of 10%."], "members": [{"member": "3% of biaxial compression", "note": "Its own record lists a doubt.", "PBEsol": -5.346, "r²SCAN+rVV10": -4.269, "RPBE": -4.106}, {"member": "1.5% of biaxial compression", "note": "Its own record lists a doubt.", "PBEsol": -5.503, "r²SCAN+rVV10": -4.389, "RPBE": -4.214}, {"member": "no strain", "note": "Its own record lists a doubt.", "PBEsol": -5.668, "r²SCAN+rVV10": -4.524, "RPBE": -4.334}, {"member": "1.5% of biaxial tension", "note": "Its own record lists a doubt.", "PBEsol": -5.846, "r²SCAN+rVV10": -4.681, "RPBE": -4.481}, {"member": "3% of biaxial tension", "note": "Its own record lists a doubt.", "PBEsol": -6.052, "r²SCAN+rVV10": -4.854, "RPBE": -4.661}], "agreement": {"margin": 0.02, "all methods": {"on_each_member's_sign": {"agree": 5, "disagree": 0}, "on_each_pair's_order": {"agree": 10, "disagree": 0}}, "r²SCAN+rVV10 against PBEsol": {"on_each_member's_sign": {"agree": 5, "disagree": 0}, "on_each_pair's_order": {"agree": 10, "disagree": 0}, "mean_difference": 1.14, "mean_absolute_difference_as_percent_of_the_mean_size": 20.1, "mean_absolute_difference_in_changes_between_members_as_percent_of_their_mean_size": 16.7}, "RPBE against PBEsol": {"on_each_member's_sign": {"agree": 5, "disagree": 0}, "on_each_pair's_order": {"agree": 10, "disagree": 0}, "mean_difference": 1.32, "mean_absolute_difference_as_percent_of_the_mean_size": 23.3, "mean_absolute_difference_in_changes_between_members_as_percent_of_their_mean_size": 21.5}}}]}